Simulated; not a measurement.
{"formula": "Zr2Mn12P7", "space_group": "P-6", "property": "magnetic ground state among collinear orders", "method": {"name": "r²SCAN", "program": "dft", "known_error": "On metals of V to Ni other than oxides and halides in our tests, it told rightly whether a magnet has a net moment or is an antiferromagnet in 82 of 96, made strong magnets' net moments 14% too large on average, and gave moments to 13 of 22 that have no magnetic order. Its competing phases and elements may have used any of our builds. Put on one zero, their energies agreed within 0.13 meV per atom in nine of ten, but about one magnetic run in fifty ended in another state."}, "notes": ["The moments are spins alone, and a site's is that within a sphere whose radius is about 0.4 of its atom's shortest bond.", "A label such as Zr1 counts that element's sites, in the structure's order.", "Plain r²SCAN's moments in the antiferromagnetic metals that we tested were about right where the measured ones are large, but 1 to 2 μB too high where those are about 2 μB or less. Plain r²SCAN also gives moments, small or large, to many metals that have no magnetic order.", "r²SCAN's large moments on Mn made several metals' volumes over 5% too large in our tests."], "caution": "Some of these results are doubtful; see the notes after them.", "structure": {"cell": {"a": 9.447, "c": 3.554}, "sites": [["Zr", "1a", 0, 0, 0], ["Zr", "1d", "1/3", "2/3", 0.5], ["Mn", "3j", 0.0977, 0.3817, 0], ["Mn", "3j", 0.3882, 0.2204, 0], ["Mn", "3k", 0.055, 0.767, 0.5], ["Mn", "3k", 0.5327, 0.1024, 0.5], ["P", "1e", "2/3", "1/3", 0], ["P", "3j", 0.0891, 0.6223, 0], ["P", "3k", 0.2439, 0.0454, 0.5]], "relaxed_in": "r²SCAN", "starting_structure": "a calculated one from the Alexandria database"}, "values": {"magnetic_order": "antiferromagnetic", "kind_of_order_is_decided_in_this_method": true, "net_moment_μB_per_formula_unit": 0.0, "site_moments_μB": {"Zr1": [0.07, -0.07], "Zr2": [0.04, -0.04], "Mn1": [2.67, -2.67, 2.56, -2.56, 2.53, -2.53], "Mn2": [2.56, -2.56, 2.51, -2.51, 2.38, -2.38], "Mn3": [2.46, -2.46, 2.22, -2.22, 2.17, -2.17], "Mn4": [3.6, -3.6, 3.51, -3.51, 3.48, -3.48], "P1": [0.03, -0.03], "P2": [0.07, -0.07, 0.02, -0.02], "P3": [0.07, -0.07, 0.0]}, "list_of_orders": [{"order": "the ground state's order (spins opposed in none of the Mn2–Mn3 pairs at 2.57 Å, none of the Mn1–Mn3 pairs at 2.58 Å, 2/3 of the Mn1–Mn2 pairs at 2.67 Å, 1/3 of the Mn1–Mn4 pairs at 2.76 Å and none of the Mn4–Mn4 pairs at 3.35 Å)", "energy_meV_per_magnetic_atom": -69}, {"order": "spins opposed in none of the Mn2–Mn3 pairs at 2.57 Å, 1/3 of the Mn1–Mn3 pairs at 2.58 Å, all of the Mn1–Mn2 pairs at 2.67 Å, none of the Mn1–Mn4 pairs at 2.76 Å and none of the Mn4–Mn4 pairs at 3.35 Å", "energy_meV_per_magnetic_atom": -60}, {"order": "spins opposed in none of the Mn2–Mn3 pairs at 2.57 Å, none of the Mn1–Mn3 pairs at 2.58 Å, 2/3 of the Mn1–Mn2 pairs at 2.67 Å, none of the Mn1–Mn4 pairs at 2.76 Å and none of the Mn4–Mn4 pairs at 3.35 Å", "energy_meV_per_magnetic_atom": -54}, {"order": "parallel spins", "energy_meV_per_magnetic_atom": 0}, {"order": "spins opposed in all of the Mn2–Mn3 pairs at 2.57 Å, none of the Mn1–Mn3 pairs at 2.58 Å, all of the Mn1–Mn2 pairs at 2.67 Å, none of the Mn1–Mn4 pairs at 2.76 Å and none of the Mn4–Mn4 pairs at 3.35 Å", "energy_meV_per_magnetic_atom": 16.2}]}, "ground_state": {"method": "r²SCAN", "program": "dft", "energy_above_hull_meV_per_atom": 0}, "notes_on_the_results": {"notes": ["By their coarse meshes of k-points, the list's energies can be several meV off.", "Spins are parallel out to 2.59 Å, and opposed in 2/3 of the Mn1–Mn2 pairs at 2.65 Å and in all of the Mn2–Mn4 pairs at 2.75 Å.", "This is the lowest state found from 35 collinear starts. The list's distances and energies, per Mn, are from rougher runs with fewer k-points, on one structure close to the final one. With the two compared states relaxed and with the full k-points, this state lies 62 meV per Mn below parallel spins. The list leaves out further states, from −34 up.", "By our own fit to the orders' energies, the couplings compete. So a non-collinear order, which this search leaves out, is likely to be lower.", "In its magnetic order, a distortion strains the crystal by up to 0.2% and shifts atoms by up to 0.05 Å, which is averaged out in the structure that is given."]}}